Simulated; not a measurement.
{"formula": "KNbOBr4", "space_group": "C2", "property": "band gap", "method": {"name": "HSE06, without phonons or spin–orbit coupling, but for the values that name the coupling", "program": "dft", "known_error": "In our tests on 25 oxides of early transition metals to which it gave 2 to 4 eV, HSE06 missed the measured gap, mostly an edge of absorption, by 0.4 eV on average, and was usually too wide."}, "notes": ["HSE06's band edges were sought on its k-mesh, at points where the ground state's bands lie at or near their edges, and where its own levels pointed to a narrower gap. So a place that symmetry doesn't fix is usually taken from those bands, and is only rough.", "Coordinates of k are in the reciprocal axes of the conventional cell."], "values": {"band_gap_eV": 2.79, "gap_type": "indirect, but nearly direct", "valence_top_at": "near k = (0.92, 0.36, 0)", "conduction_bottom_at": "zone-boundary point k = (1, 0, 0)", "least_direct_gap_eV": 2.82, "least_direct_gap_at": "near k = (0.66, 0, 0.02)", "band_gap_with_spin_orbit_eV": 2.73}, "structure": {"cell": {"a": 13.173, "b": 4, "c": 7.527, "beta": 107.1}, "sites": [["K", "2a", 0, 0, 0], ["Nb", "2b", 0, 0.5642, 0.5], ["O", "2b", 0, 0.0046, 0.5], ["Br", "4c", 0.1412, 0.4952, 0.3326], ["Br", "4c", 0.1448, 0.4959, 0.8109]], "relaxed_in": "r²SCAN+rVV10", "starting_structure": "a calculated one, made by putting other elements into a structure from the Materials Project or the Crystallography Open Database and relaxing it with the learned potential PET-OMat"}, "ground_state": {"method": "r²SCAN+rVV10", "program": "dft", "energy_above_hull_meV_per_atom": 0, "band_gap_eV": 2.07, "magnetic_order": "none"}, "notes_on_the_results": {"notes": ["The gap with spin–orbit coupling is HSE06's, less the 0.06 eV that the coupling takes from the gap in r²SCAN on this structure."]}, "run_times": {"this_property": ["HSE06 single point with band energies (7 atoms, 60 k-points, bands at 5 k-points): 15 s on 16 vCPUs (AMD EPYC).", "r²SCAN single point, 2 runs (7 atoms): 7 s (60 k-points) and 19 s (225 k-points) on 4 vCPUs.", "r²SCAN single point with band energies, 4 runs (7 atoms, 60 k-points): from 7 s (bands at 11 k-points) to 19 s (bands at 87 k-points) on 4 vCPUs, summing to 47 s.", "r²SCAN+SOC single point with band energies (7 atoms, 60 k-points, with a search for the band edges over many further k-points): 19 s on 16 vCPUs (AMD EPYC).", "Together these used 14 vCPU-minutes.", "Of these, the runs added for a study of the band edges with spin–orbit coupling (methods run: r²SCAN, r²SCAN+SOC) used 9.9 vCPU-minutes.", "A calculation may also rest on runs that weren't added for it."]}}